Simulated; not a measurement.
{"formula": "Sr2PtSn3", "space_group": "Cm", "property": "Mössbauer parameters", "of": {"nucleus": "119Sn"}, "method": {"name": "r²SCAN", "program": "dft", "known_error": "In our tests its isomer shifts missed 27 measured ones by 0.12 mm/s on average, and its splittings were typically a quarter off, and too large for tin(II)."}, "notes": ["The parameters are for atoms at rest. Velocities are for the γ ray of 23.87 keV. The splitting has the sign of eQVzz, for the excited level's tabulated quadrupole moment Q of −132 mb (Stone, IAEA, INDC(NDS)-0833, 2021). A site's number counts its element's sites in the structure's order.", "The isomer shift is against CaSnO₃ or SnO₂, from the density at the nucleus by a straight line that is fitted to the measured shifts of 27 sites. How well it ranks similar crystals hasn't been tested.", "Spin–orbit coupling is left out, which can move the gradients at and beside Pt and Sn. In our tests it moved some heavy elements' by next to nothing, and Bi's in Bi₂Se₃ by over half.", "Where the asymmetry is near 1, the signs and Vzz's axis say little."], "values": {"sites": {"Sn1": {"isomer_shift_mm_per_s": 2.19, "quadrupole_splitting_mm_per_s": -1.05, "Vzz_1e21_V_per_m2": 11.7, "asymmetry": 0.72, "Vzz_axis": "along b"}, "Sn2": {"isomer_shift_mm_per_s": 2.07, "quadrupole_splitting_mm_per_s": -0.81, "Vzz_1e21_V_per_m2": 9.51, "asymmetry": 0.38, "Vzz_axis": "along b"}, "Sn3": {"isomer_shift_mm_per_s": 2.03, "quadrupole_splitting_mm_per_s": -1.88, "Vzz_1e21_V_per_m2": 20.2, "asymmetry": 0.88, "Vzz_axis": "at 77° to its shortest bond (to Pt)"}}, "mean_isomer_shift_mm_per_s": 2.1}, "structure": {"cell": {"a": 11.385, "b": 4.938, "c": 8.037, "beta": 133.19}, "sites": [["Sr", "2a", 0, 0, 0], ["Sr", "2a", 0.1136, 0, 0.6075], ["Pt", "2a", 0.3747, 0, 0.5584], ["Sn", "2a", 0.3846, 0, 0.2201], ["Sn", "2a", 0.6794, 0, 0.9657], ["Sn", "2a", 0.7317, 0, 0.4035]], "relaxed_in": "r²SCAN", "starting_structure": "a calculated one from the Alexandria database"}, "ground_state": {"method": "r²SCAN", "program": "dft", "energy_above_hull_meV_per_atom": 72, "magnetic_order": "none"}, "notes_on_the_results": {"notes": ["By Löwdin's projections, Sn1's valence shell holds 1.40 s and 2.71 p electrons, of which the p orbital along the axis of Vzz holds 0.80 electrons, and the two across it 0.95 each on average; Sn2's valence shell holds 1.36 s and 2.77 p electrons, of which the p orbital along the axis of Vzz holds 0.84 electrons, and the two across it 0.96 each on average; Sn3's valence shell holds 1.39 s and 2.73 p electrons, of which the p orbital along the axis of Vzz holds 0.74 electrons, and the two across it 0.99 each on average. These counts move charge from anions to cations, so they compare only between sites with like neighbours, and to about 0.03 electron. In our tests such counts followed large changes of a gradient, but not always those of about 10%. In a few test crystals an s electron was worth about +3.6 mm/s of shift, and a p electron −0.4."]}, "run_times": {"this_property": ["r²SCAN single point with electric field gradients, 2 runs (6 atoms): 22 s (1,215 k-points) and 39 s (2,400 k-points) on 16 vCPUs (AMD EPYC).", "r²SCAN single point (6 atoms, 560 k-points): 58 s on 4 vCPUs (AMD EPYC).", "Together these used 20 vCPU-minutes."]}}